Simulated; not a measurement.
{"formula": "Cs4IrO4", "space_group": "C2/m", "property": "infrared spectrum", "method": {"name": "r²SCAN, from the harmonic vibrations at Γ and the Born charges, with those charges from Berry phases, and with the electronic permittivity in HSE06", "program": "our DFT code", "known_error": "In our tests of r²SCAN on 200 measured infrared and Raman lines of 41 crystals, half of the frequencies were within 1.6% and nine in ten within 7%, soft ones worst, but no intensity was compared with a measurement; none of those tests was on a magnet."}, "notes": ["In our tests HSE06's electronic permittivity was 5% below the measured one in MnO, and 7 to 25% below PBEsol+U's in four oxides.", "By symmetry, the optical modes are 7Ag + 5Bg, seen in Raman spectra alone; and 5Au + 7Bu, seen in infrared spectra alone.", "Only a few kinds of bond are examined in naming a mode's motion, so it may also stretch others.", "The lines are at their harmonic, transverse frequencies. Stability away from Γ wasn't calculated. Intensities are areas, averaged over directions and for a mole of the formula as it's written. A relative one has the largest as 100, and is null where symmetry forbids the line. Brackets give the direction of the field that is absorbed. Only the main shares of the kinetic energy are given.", "The values leave out spin–orbit coupling.", "The remaining notes are on the crystal's structure and ground state.", "The magnetic orders were compared without spin–orbit coupling, which is strong on Ir, and can change which is lowest.", "r²SCAN can choose the wrong magnetic order, or give one to a crystal that really has none."], "caution": "Some of these results are doubtful; see the notes after them.", "values": {"infrared_active_lines": 12, "strongest_line_cm-1": 558, "its_intensity_km_per_mol": 1581, "total_intensity_km_per_mol": 4428, "highest_polar_longitudinal_frequency_cm-1": 644, "lines": [{"frequency_cm-1": 57, "symmetry": "Ag", "relative_intensity": null, "raman_active": true, "kinetic_energy": "Cs 100%"}, {"frequency_cm-1": 58, "symmetry": "Bg", "relative_intensity": null, "raman_active": true, "kinetic_energy": "Cs 96%"}, {"frequency_cm-1": 60, "symmetry": "Bu (⊥ b)", "relative_intensity": 0, "raman_active": false, "kinetic_energy": "Cs 91%"}, {"frequency_cm-1": 66, "symmetry": "Au (∥ b)", "relative_intensity": 0, "raman_active": false, "kinetic_energy": "Cs 94%"}, {"frequency_cm-1": 72, "symmetry": "Ag", "relative_intensity": null, "raman_active": true, "kinetic_energy": "Cs 94%"}, {"frequency_cm-1": 76, "symmetry": "Bu (⊥ b)", "relative_intensity": 4, "raman_active": false, "kinetic_energy": "Cs 61%, Ir 33%"}, {"frequency_cm-1": 82, "symmetry": "Ag", "relative_intensity": null, "raman_active": true, "kinetic_energy": "Cs 97%"}, {"frequency_cm-1": 83, "symmetry": "Bg", "relative_intensity": null, "raman_active": true, "kinetic_energy": "Cs 98%"}, {"frequency_cm-1": 84, "symmetry": "Bu (⊥ b)", "relative_intensity": 7, "raman_active": false, "kinetic_energy": "Cs 48%, Ir 43%"}, {"frequency_cm-1": 92, "symmetry": "Au (∥ b)", "relative_intensity": 11, "raman_active": false, "kinetic_energy": "Ir 48%, Cs 38%", "motion": "shifts IrO₄ groups"}, {"frequency_cm-1": 92, "symmetry": "Ag", "relative_intensity": null, "raman_active": true, "kinetic_energy": "Cs 98%"}, {"frequency_cm-1": 103, "symmetry": "Bu (⊥ b)", "relative_intensity": 11, "raman_active": false, "kinetic_energy": "Cs 64%, Ir 28%"}, {"frequency_cm-1": 111, "symmetry": "Bg", "relative_intensity": null, "raman_active": true, "kinetic_energy": "O 96%", "motion": "turns IrO₄ groups"}, {"frequency_cm-1": 122, "symmetry": "Ag", "relative_intensity": null, "raman_active": true, "kinetic_energy": "O 89%", "motion": "turns IrO₄ groups"}, {"frequency_cm-1": 162, "symmetry": "Au (∥ b)", "relative_intensity": 0, "raman_active": false, "kinetic_energy": "O 99%", "motion": "bends IrO₄ groups"}, {"frequency_cm-1": 178, "symmetry": "Bg", "relative_intensity": null, "raman_active": true, "kinetic_energy": "O 99%", "motion": "turns IrO₄ groups"}, {"frequency_cm-1": 234, "symmetry": "Bu (⊥ b)", "relative_intensity": 12, "raman_active": false, "kinetic_energy": "O 81%, Ir 19%", "motion": "bends IrO₄ groups"}, {"frequency_cm-1": 326, "symmetry": "Au (∥ b)", "relative_intensity": 19, "raman_active": false, "kinetic_energy": "O 90%", "motion": "bends IrO₄ groups"}, {"frequency_cm-1": 338, "symmetry": "Bu (⊥ b)", "relative_intensity": 21, "raman_active": false, "kinetic_energy": "O 89%", "motion": "bends IrO₄ groups"}, {"frequency_cm-1": 382, "symmetry": "Ag", "relative_intensity": null, "raman_active": true, "kinetic_energy": "O 100%", "motion": "bends IrO₄ groups"}, {"frequency_cm-1": 558, "symmetry": "Au (∥ b)", "relative_intensity": 100, "raman_active": false, "kinetic_energy": "O 87%", "motion": "stretches Ir–O antisymmetrically"}, {"frequency_cm-1": 562, "symmetry": "Bu (⊥ b)", "relative_intensity": 95, "raman_active": false, "kinetic_energy": "O 88%", "motion": "stretches Ir–O antisymmetrically"}, {"frequency_cm-1": 572, "symmetry": "Bg", "relative_intensity": null, "raman_active": true, "kinetic_energy": "O 100%", "motion": "stretches Ir–O antisymmetrically"}, {"frequency_cm-1": 695, "symmetry": "Ag", "relative_intensity": null, "raman_active": true, "kinetic_energy": "O 100%", "motion": "stretches Ir–O symmetrically"}]}, "structure": {"cell": {"a": 10.432, "b": 6.727, "c": 6.739, "beta": 109.06}, "sites": [["Cs", "4i", 0.1907, 0, 0.5872], ["Cs", "4i", 0.3843, 0, 0.1559], ["Ir", "2a", 0, 0, 0], ["O", "8j", 0.108, 0.2014, 0.1797]], "relaxed_in": "r²SCAN", "starting_structure": "a calculated one from the Materials Project"}, "ground_state": {"method": "r²SCAN", "program": "our DFT code", "energy_above_hull_meV_per_atom": 0, "magnetic_order": "antiferromagnetic"}, "notes_on_the_results": {"notes": ["The second strongest line, at 562 cm⁻¹, is 95% as strong as the strongest, so a small error could make them change places.", "The Born charges, as means over directions and each element's atoms, are 1.43 for Cs, 2.52 for Ir and −2.06 for O. A line's dipole needn't follow from the mean Born charges, since their principal values run from 0.83 to 2.16 for Cs, from −1.18 to 4.46 for Ir and from −3.62 to −1.02 for O.", "The remaining notes are on the crystal's structure and ground state.", "An estimate puts this formula's other structure higher. It rests on a stored DFT result in VASP's r²SCAN, shifted by a fit to the scale of our DFT code's r²SCAN. Only the shift depends on a structure that a learned potential relaxed.", "Without a U, the gap in r²SCAN of a compound with moments on an open d shell can be several times too narrow."]}, "run_times": {"this_property": ["Our DFT code, r²SCAN finite-difference Γ-point phonons with their ground state (18 atoms, 60 k-points, spin-polarised): 4.6 min on 16 vCPUs (AMD EPYC).", "Our DFT code, r²SCAN single point with Berry-phase polarisation, 17 runs (18 atoms, 144 k-points, spin-polarised): 16 to 61 s each on 16 vCPUs (AMD EPYC), summing to 13 min.", "Our DFT code, HSE06 single point (18 atoms, 24 k-points, spin-polarised): 39 s on 16 vCPUs (AMD EPYC).", "Our DFT code, HSE06 DFPT permittivity and Born charges with their ground state (18 atoms, 24 k-points, further k-points of its own for the field's response, spin-polarised): 5.8 min on 32 vCPUs (AMD EPYC).", "Together these used 8.1 vCPU-hours."]}}